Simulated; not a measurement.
{"film": "amorphous Ga–Zn oxide (Ga:Zn = 5:1)", "defect": "one H in an oxygen vacancy", "method": "Plane-wave PAW DFT in VASP 6.6.1, with the potentials In_d, Ga_d_GW, Zn, O and H, at 450 eV, in a periodic amorphous cell of about 72 metal atoms, made self-consistent at the one k-point (¼, ¼, ¼). Each run begins with a rough one in PBEsol, which in a charged cell gives a BRMIX warning, as it starts from neutral atoms. Every run is a single point at a structure that r²SCAN relaxed in our DFT code, in a cell that a learned potential had quenched. A defect's structure is a minimum from a search about one site. It needn't be the lowest there, nor its charge the stable one. The cell has one defect for about 100 O, and a uniform background cancels any charge. Its O are matched to the perfect film's by the least movement, which also names any vacant site, and a distance from the defect is from the nearest of that site and its H. r²SCAN and LAK are meta-GGAs, and HSE06 is a screened hybrid. A shift is a core electron's binding energy, as XPS sees it, less its element's mean in the perfect cell. An initial-state shift has no hole, and is that of the depth of r²SCAN's 1s level, for the metals too. A shift with the hole comes from the cost in total energy of taking an electron from one atom's O 1s, In 3d, Ga 2p or Zn 2p shell and out of the cell, while the valence electrons relax, without spin, and the atoms and the other core electrons are held. That cost less the 1s level's depth is set against its mean over eight O, or two atoms of that metal, drawn at random from the perfect cell, and the difference is added to the initial-state shift. A defect's cell is aligned with the perfect one on the levels of the half of the atoms that lie furthest from the defect. The atoms described are any hydroxyl's O, the nearest metal to any H on metal and, where electrons are trapped, the nearby metal or pair of metals whose spheres gain most s electrons in r²SCAN. Beside an H, those must also match the metals that hold the electrons in our DFT code. If that leaves no O or no metal, the most changed one is added, which is that within 4 Å whose 1s level the defect moves most, up or down. In, Ga and Zn count as bonded to O within 2.65, 2.35 and 2.5 Å, and to H within 2.45, 2.2 and 2.25, and H to O within 1.3.", "film's_making": "The film is modelled by 8 cubic, periodic and stoichiometric cells of 174 atoms, with no surface and no hydrogen of their own. A learned potential cooled each from a melt, at 10 K/ps from 1,900 to 700 K, at no pressure. r²SCAN relaxed the cells to zero pressure, though a cube keeps a shear stress of about 1 GPa, and aged them: it put a vacancy (neutral, and +2) or a proton at each O, or a hydride beside each metal atom, relaxed, undid that and relaxed again, and kept any form that was over 0.04 eV lower with no O–O or metal–metal bond. A wider search can still find lower ones. A sputtered or ALD film isn't made so, and its structure may differ.", "known_errors": "An initial-state shift can have the wrong sign beside a defect: in our first 450 or so defects, r²SCAN's hole added 0.4 to 1.0 eV at a hydroxyl, and took 0.3 to 1.0 eV from a metal with trapped electrons, 0.2 ± 0.1 from a hydride's metal and 0.1 ± 0.2 from an O beside a vacancy. Beside a charged defect that was alone, with no free carriers, the shifts would be roughly 0.2 eV higher for each positive charge and lower for each negative one, which can be 100% of them, and that isn't added. The few drawn atoms leave the zero of the shifts with a hole unsure by about 0.04 eV, or 8% of a shift of 0.5 eV. In five defects' cells, a cutoff of 600 eV or four k-points moved r²SCAN's shifts by at most 0.01 eV, or 2% of their mean size. Between gases, such shifts were within about 5% of those of PySCF with all electrons, though each metal had only two or three gases. No larger cell was tried, and no second code has repeated a film.", "lab_check": "Against hydroxyls' measured O 1s shifts in eight crystalline hydroxides and oxyhydroxides, r²SCAN's were 14% (0.16 eV) off on average, mostly too small, which passes our bar of 25%. LAK's and HSE06's were 12% off. In amorphous InGaZnO₄, ZnGa₂O₄ and ZnAl₂O₄, seven separations of O 1s from a metal's line, less the same in that metal's own oxide, were 92% (0.23 eV) off in r²SCAN, which misses that bar, though the sources themselves scatter by 0.1 to 0.3 eV. The shifts of metal–metal bonds in GaSe and InSe had the right sign and were 33% too small, but are too few for a test. No shift at a vacancy or a hydride was checked.", "series": "XPS shifts: single H atoms in oxygen vacancies in amorphous Ga–Zn oxide (Ga:Zn = 5:1)", "cell": {"name": "cell 1, site 154, from a later search", "atoms_with_no_defect": "Ga60 Zn12 O102", "side_Å": 12.77, "film's_density_g/cm³": 5.2}, "charge": "−1", "hydrogen_is": "H on metal", "metals_about_the_vacant_site_in_the_perfect_film": "Ga2Zn", "atoms_within_4_Å_of_the_defect_or_described_below,_by_their_numbers_in_this_cell,_xyz_in_Å": "the vacant site: -1.15 -1.46 -0.66; H 173: 0.00 0.00 0.00; Ga 53: -0.98 -2.57 -1.46; Zn 70: -1.12 0.91 0.83; Ga 59: 1.53 0.37 0.84; Ga 50: -1.76 -2.05 0.90; O 152: 1.76 1.38 -0.78; O 138: 0.56 1.77 1.77; O 75: 1.27 -1.21 1.88; O 130: 0.58 -2.22 -2.43; O 105: -2.72 -2.62 -2.49; O 74: -1.40 -0.63 2.22; O 169: -0.91 -4.47 -0.96; O 117: -2.83 1.24 0.11; O 137: -4.26 -1.11 -0.59; O 123: -0.95 -3.50 1.76; O 148: 2.85 -1.20 -0.89; Ga 31: -4.02 -2.82 -1.24; O 125: -3.31 -3.77 0.17; Ga 19: -3.75 0.53 -1.29; O 163: 1.57 -3.50 -0.11; Ga 5: 0.07 -0.98 3.36; Ga 37: 2.89 0.51 -1.93; O 72: -3.48 -1.95 1.97; Ga 1: 0.23 -4.50 0.75; O 81: 3.41 0.51 1.22; Ga 44: 1.44 2.85 -1.87; O 96: -3.02 0.73 -3.06; Ga 45: 2.27 -2.67 1.46; O 109: -0.25 0.58 -3.78; Ga 11: 2.29 -2.83 -1.67; Zn 68: 1.61 3.33 1.20", "about_this_form": ["Its H is bonded as at charge +1, and metals nearby trap the two further electrons. Except in Ga-rich films with no In, such forms nearly always lie over their site's form at +1 in HSE06, even with the Fermi level at the conduction edge."], "atoms": [{"line": "O 1s of atom 152", "is": "the most changed O within 4 Å", "neighbours_(and_how_many_O_each_metal_has)": "Ga at 1.83 Å (5 O), Ga at 1.86 Å (4 O), Ga at 1.92 Å (4 O)", "from_the_defect_Å": 2.37, "in_the_perfect_film": "Ga at 1.96 Å (4 O), Ga at 1.97 Å (5 O), Ga at 1.98 Å (4 O), Zn at 2.15 Å (4 O)", "moved_from_there_Å": 0.63, "initial-state_shift_in_r²SCAN_eV": -0.29, "of_which_the_change_from_the_perfect_film_eV": -1.23, "shift_with_the_hole_eV": {"r²SCAN": -0.21, "LAK": -0.24, "HSE06": -0.21}}, {"line": "Zn 2p of atom 70", "is": "the nearest metal to an H on metal", "neighbours": "O at 1.89, 2.09 and 2.11 Å; H at 1.67 Å; nearest metal Ga at 2.70 Å", "from_the_defect_Å": 1.67, "in_the_perfect_film": "O at 2.01, 2.02, 2.12 and 2.15 Å; nearest metal Ga at 3.05 Å", "moved_from_there_Å": 2.3, "initial-state_shift_in_r²SCAN_eV": 0.49, "of_which_the_change_from_the_perfect_film_eV": -0.07, "shift_with_the_hole_eV": {"r²SCAN": 0.18, "LAK": 0.19, "HSE06": 0.18}}, {"line": "Ga 2p of atom 53", "is": "a metal with a share of the trapped electrons", "neighbours": "O at 1.87, 1.97 and 2.02 Å; nearest metal Ga at 2.54 Å", "from_the_defect_Å": 1.38, "in_the_perfect_film": "O at 1.87, 1.88, 1.90, 1.95 and 2.16 Å; nearest metal Ga at 3.01 Å", "moved_from_there_Å": 0.52, "s_electrons_gained_in_r²SCAN": 0.12, "initial-state_shift_in_r²SCAN_eV": 0.26, "of_which_the_change_from_the_perfect_film_eV": 0.13, "shift_with_the_hole_eV": {"r²SCAN": -0.21, "LAK": -0.2, "HSE06": -0.22}}, {"line": "Ga 2p of atom 50", "is": "a metal with a share of the trapped electrons", "neighbours": "O at 1.87, 1.97 and 2.02 Å; nearest metal Ga at 2.54 Å", "from_the_defect_Å": 1.78, "in_the_perfect_film": "O at 1.85, 1.86, 1.88 and 1.97 Å; nearest metal Ga at 2.98 Å", "moved_from_there_Å": 0.23, "s_electrons_gained_in_r²SCAN": 0.12, "initial-state_shift_in_r²SCAN_eV": 0.04, "of_which_the_change_from_the_perfect_film_eV": 0.07, "shift_with_the_hole_eV": {"r²SCAN": -0.45, "LAK": -0.44, "HSE06": -0.49}}], "other_atoms_within_4_Å": {"columns": "the atom (and its neighbours), its distance from the defect in Å, its initial-state shift in r²SCAN, and the change in that from the perfect film, in eV", "rows": ["Ga 59 (4 O and 1 H, was 4 O) 1.78 -0.03 -0.18", "O 138 (Ga2Zn2, was Ga2Zn) 2.56 0.16 0.43", "O 75 (Ga3) 2.57 -0.21 -0.54", "O 130 (Ga3) 2.59 -0.42 -0.11", "O 105 (Ga3) 2.67 0.54 -0.03", "O 74 (Ga3Zn, was Ga3) 2.70 0.01 0.35", "O 169 (Ga4) 3.04 0.05 -0.21", "O 117 (GaZn2) 3.09 -0.39 0.12", "O 137 (Ga3) 3.12 0.56 0.08", "O 123 (Ga2Zn) 3.18 -0.46 -0.01", "O 148 (Ga3) 3.22 -0.23 -0.03", "Ga 31 (4 O) 3.23 0.18 0.05", "O 125 (Ga3) 3.27 0.14 -0.06", "Ga 19 (4 O) 3.33 0.17 0.09", "O 163 (Ga3) 3.45 -0.19 -0.07", "Ga 5 (5 O, was 4 O) 3.50 -0.18 0.01", "Ga 37 (5 O) 3.52 -0.31 -0.38", "O 72 (Ga4) 3.54 0.23 0.02", "Ga 1 (5 O) 3.63 -0.04 -0.05", "O 81 (Ga2Zn) 3.66 -0.39 -0.38", "Ga 44 (4 O) 3.70 -0.25 -0.40", "O 96 (Ga3) 3.75 0.31 -0.13", "Ga 45 (4 O) 3.80 -0.24 -0.19", "O 109 (Ga3, was Ga2Zn) 3.83 -0.53 -0.54", "Ga 11 (5 O) 3.84 0.03 -0.10", "Zn 68 (4 O) 3.89 0.28 0.18"]}, "initial-state_shifts_in_r²SCAN_of_the_cell's_101_O": {"mean_change_from_the_perfect_film_of_the_17_within_4_Å_eV": -0.14, "greatest_eV": {"here": 0.87, "at_the_same_sites_in_the_perfect_film": 0.94}, "number_over_+0.8_eV": {"here": 2, "at_the_same_sites_in_the_perfect_film": 3}}, "rough_addition_to_the_shifts_beside_the_defect_if_it_were_alone,_with_no_background_or_free_carriers,_as_a_point_charge_in_the_film's_calculated_static_permittivity_eV": -0.24, "mean_seconds_for_one_hole_on_16_vCPUs,_with_the_last_two_starting_from_r²SCAN's_orbitals": {"the start in PBEsol": 261, "r²SCAN": 318, "LAK": 324, "HSE06": 2888}, "run_times": ["r²SCAN ground state, with core levels and field gradients, in VASP, 2 runs (174 atoms): 551 to 603 s each on 16 vCPUs (Intel Xeon).", "single points with a core hole in r²SCAN, then LAK, then HSE06, in VASP, 4 runs (174 atoms): 3,452 to 4,163 s each on 16 vCPUs (AMD EPYC, Intel Xeon).", "LAK ground state, with core levels and field gradients, in VASP (174 atoms): 545 s on 16 vCPUs (AMD EPYC).", "HSE06 ground state, with core levels and field gradients, in VASP (174 atoms): 2,648 s on 16 vCPUs (AMD EPYC)."]}